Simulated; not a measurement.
{"formula": "Mg3TaPt4", "space_group": "P4/mmm", "property": "relaxed structure and formation energy", "method": {"name": "r²SCAN", "program": "our DFT code", "known_error": "On alloys and other crystals with few anions or none in our tests, it missed measured formation enthalpies by 0.05 eV per atom and volumes by 1.5% on average. Its competing phases and elements may have used any of our builds. Put on one zero, their energies agreed within 0.13 meV per atom in nine of ten, but about one magnetic run in fifty ended in another state."}, "notes": ["A learned potential took the relaxation's first steps, and DFT finished it. No distortion of lower symmetry was looked for, except any that an order of spins or orbitals brings, so the crystal may be unstable against one.", "The values with spin–orbit coupling rest on a further run, with no atom moved. All the others leave it out. In our tests on six compounds, our DFT code and VASP differed by 0.01 eV per atom on average in the coupling's effect on the formation energy.", "The hull is built from a list of measured and predicted phases of these elements, in the same method. Most of those were relaxed by a learned potential and then loosely by DFT, which in a few left the potential's cell as it was.", "In our tests the cohesive energies of 22 transition metals missed by 0.4 eV per atom on average, and a compound carries its elements' errors in proportion.", "The states at the Fermi level are averaged over about 0.1 eV.", "A label such as Mg1 counts that element's sites, in the structure's order.", "The formation energy is relative to hcp Mg, bcc Ta and fcc Pt.", "Our list of phases has no other structure of this formula, so none was compared."], "values": {"formation_energy_eV_per_atom": -0.842, "energy_above_hull_meV_per_atom": 15, "cohesive_energy_eV_per_atom": 5.32, "band_gap_eV": 0.0, "states_at_fermi_level_per_eV_per_atom": 0.35, "unenhanced_sommerfeld_coefficient_mJ_per_K2_per_mol_of_atoms": 0.82, "density_g_per_cm3": 13.69, "volume_Å3_per_atom": 15.68, "magnetic_order": "none", "formation_energy_with_spin_orbit_eV_per_atom": -0.815, "band_gap_with_spin_orbit_eV": 0.0, "states_at_fermi_level_with_spin_orbit_per_eV_per_atom": 0.36, "dimensions_of_bonding": 3, "is_polar": false, "nearest_neighbours_Å": {"Mg–Pt": 2.73, "Ta–Pt": 2.8}, "neighbours": {"Mg1": "8 Pt at 2.74 Å and 4 Mg at 2.91 Å [cuboctahedron]", "Mg2": "8 Pt (4 at 2.73 and 4 at 2.81 Å) and 4 Mg at 2.91 Å [cuboctahedron]", "Ta": "8 Pt at 2.80 Å and 4 Ta at 2.91 Å [cuboctahedron]", "Pt1": "8 Mg (4 at 2.73 and 4 at 2.74 Å) and 4 Pt at 2.91 Å [cuboctahedron]", "Pt2": "4 Ta at 2.80 Å, 4 Mg at 2.81 Å and 4 Pt at 2.91 Å [cuboctahedron]"}, "shortest_distances_of_other_pairs_Å": {"Mg–Ta": 3.82}, "lowest_mixture_of_other_formulas": [{"formula": "MgPt", "space_group": "P4/mmm", "share_of_atoms": 0.5, "formation_energy_eV_per_atom": -0.912, "structure_is_by_analogy": true}, {"formula": "MgTaPt2", "space_group": "P4/mmm", "share_of_atoms": 0.5, "formation_energy_eV_per_atom": -0.8, "structure_is_from": "Alexandria"}], "energy_above_that_mixture_meV_per_atom": 15}, "structure": {"cell": {"a": 2.909, "c": 14.823}, "sites": [["Mg", "1a", 0, 0, 0], ["Mg", "2g", 0, 0, 0.2426], ["Ta", "1b", 0, 0, 0.5], ["Pt", "2h", 0.5, 0.5, 0.1219], ["Pt", "2h", 0.5, 0.5, 0.3719]], "relaxed_in": "r²SCAN", "before_relaxation": {"source": "a calculated one from the Alexandria database", "space_group": "P4/mmm", "cell": {"a": 2.944, "c": 14.797}, "sites": [["Mg", "1a", 0, 0, 0], ["Mg", "2g", 0, 0, 0.2422], ["Ta", "1b", 0, 0, 0.5], ["Pt", "2h", 0.5, 0.5, 0.1218], ["Pt", "2h", 0.5, 0.5, 0.3714]]}}, "notes_on_the_results": {"notes": ["No lower state came from starting with parallel or opposed spins."]}, "run_times": {"relaxation_and_ground_state": ["The learned potential PET-MAD, first guess at the structure, which DFT may not use (8 atoms): 13 s on 4 vCPUs (AMD EPYC).", "Our DFT code, r²SCAN single point, 9 runs: from 9 s (8 atoms, 64 k-points, spin-polarised) to 32 s (16 atoms, 144 k-points, spin-polarised, light settings) on 4 vCPUs (AMD EPYC), summing to 2.8 min.", "Our DFT code, r²SCAN single point (16 atoms, 144 k-points, spin-polarised, light settings): 16 s on 16 vCPUs (AMD EPYC).", "Our DFT code, r²SCAN relaxation (8 atoms, 324 k-points, 6 steps): 16 s on 4 vCPUs (AMD EPYC).", "Our DFT code, r²SCAN single point with band energies (8 atoms, 392 k-points, bands at 175 k-points): 25 s on 4 vCPUs (AMD EPYC).", "Our DFT code, r²SCAN single point with density of states (8 atoms, 162 k-points, 1,296-point k-mesh for the density of states): 17 s on 4 vCPUs (AMD EPYC).", "Our DFT code, r²SCAN+SOC single point with density of states (8 atoms, 162 k-points, 1,296-point k-mesh for the density of states): 18 s on 16 vCPUs (AMD EPYC).", "Together these used 25 vCPU-minutes."]}}